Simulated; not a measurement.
{"formula": "SrCaCuF6", "space_group": "P-31c", "property": "electronic permittivity and Born charges", "method": {"name": "HSE06 perturbation theory, with the ions held, on the structure from r²SCAN, in its magnetic order and averaged over that order's domains", "program": "dft", "known_error": "In our tests of HSE06 on 15 magnetic insulators, beside four in which it gave no value or didn't finish, the electronic permittivity was typically 6% from the measured one, and no crystal's mean error was much over 10%, except in two compounds of Eu, whose values were 20 and 51% too high."}, "notes": ["The indices and the reflectance, at normal incidence, hold well below the gap and above the vibrations, and the polarisability is by Clausius and Mossotti's relation. A single permittivity is a mean over directions, and the single index and the reflectance follow from the mean electronic permittivity. The principal indices are listed lowest first, and the birefringence is their spread.", "Tensors have x along a and y in the plane of a and b, and a Born tensor is that of the atom at its site's listed position, with a row for each direction of the field.", "The structure's stability wasn't tested in HSE06.", "The remaining notes are on the crystal's structure and ground state.", "r²SCAN can choose the wrong magnetic order, or give one to a crystal that really has none."], "caution": "Some of these results are doubtful; see the notes after them.", "values": {"electronic_permittivity": 2.06, "refractive_index": 1.44, "principal_refractive_indices": [1.419, 1.444, 1.444], "birefringence": 0.025, "reflectance_below_the_gap": 0.032, "electronic_polarisability_Å3_per_formula_unit": 8.67, "electronic_permittivity_tensor": [[2.08, 0, 0], [0, 2.08, 0], [0, 0, 2.01]], "born_charges_e": [{"site": "Sr", "mean": 2.46, "tensor": [[2.4, -0.04, 0], [0.04, 2.4, 0], [0, 0, 2.59]]}, {"site": "Ca", "mean": 2.27, "tensor": [[2.45, 0, 0], [0, 2.45, 0], [0, 0, 1.93]]}, {"site": "Cu", "mean": 2.07, "tensor": [[2.16, 0, 0], [0, 2.16, 0], [0, 0, 1.9]]}, {"site": "F", "mean": -1.13, "tensor": [[-1.14, -0.09, 0.11], [-0.07, -1.19, -0.35], [0.11, -0.35, -1.07]]}]}, "structure": {"cell": {"a": 5.589, "c": 10.282}, "sites": [["Sr", "2b", 0, 0, 0], ["Ca", "2c", "1/3", "2/3", 0.25], ["Cu", "2d", "2/3", "1/3", 0.25], ["F", "12i", 0.0291, 0.367, 0.6397]], "relaxed_in": "r²SCAN", "starting_structure": "a calculated one from the Alexandria database"}, "ground_state": {"method": "r²SCAN", "program": "dft", "energy_above_hull_meV_per_atom": 105, "magnetic_order": "ferromagnetic", "kind_of_order_is_decided_in_this_method": false}, "notes_on_the_results": {"notes": ["Where the gap without exact exchange is narrow or closed, as it is here, HSE06's electronic permittivity can be far off.", "The remaining notes are on the crystal's structure and ground state.", "The magnetic order is undecided, since the lowest states are too close to rank with confidence.", "The gap depends on the order: in r²SCAN and on the same k-points, another state, with opposed spins and no net moment, has a gap that is 0.07 eV wider.", "A distortion to a lower symmetry strains the crystal by up to 2.9% and shifts atoms by up to 0.09 Å, which is averaged out in the structure that is given.", "Without a U, the gap in r²SCAN of a compound with moments on an open d shell can be several times too narrow."]}, "run_times": {"this_property": ["HSE06 single point (18 atoms, 32 k-points, spin-polarised): 56 s on 16 vCPUs (Intel Xeon).", "HSE06 DFPT permittivity and Born charges with their ground state (18 atoms, 32 k-points, further k-points of its own for the field's response, spin-polarised): 10 min on 32 vCPUs (Intel Xeon).", "Together these used 5.6 vCPU-hours."]}}